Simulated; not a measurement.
{"formula": "Cu6Fe2SnS8", "space_group": "P-4m2", "property": "electric field gradients and quadrupole couplings", "method": {"name": "r²SCAN", "program": "dft", "known_error": "In our tests on 74 crystals, none a known magnet or with a U, 83 quadrupole couplings lay typically 10% from the measured ones, but small ones can be far off, and in four salts with nearly degenerate d orbitals Fe's Mössbauer splittings were mostly 1.6 to 3 times too large."}, "notes": ["The gradients are for atoms at rest. Vzz is the tensor's principal value of largest size. A coupling is the size of eQVzz/h, for the isotope's tabulated quadrupole moment Q (Stone, IAEA, INDC(NDS)-0833, 2021). A site's number counts its element's sites in the structure's order.", "Spin–orbit coupling is left out, which can move the gradients at and beside Sn. In our tests it moved some heavy elements' by next to nothing, and Bi's in Bi₂Se₃ by over half.", "The gradients are those of the magnetic state, whose order, uneven filling of the orbitals or slight distortion can give a site a gradient or an asymmetry that the structure's symmetry forbids. Where it makes a site's atoms differ, the largest is given. An NQR line leaves out the hyperfine field of that order, which would split it.", "The remaining notes are on the crystal's structure and ground state.", "r²SCAN can choose the wrong magnetic order, or give one to a crystal that really has none."], "caution": "The crystal's structure or ground state is in some doubt; see the notes after the results.", "structure": {"cell": {"a": 7.555, "c": 5.341}, "sites": [["Cu", "2g", 0, 0.5, 0.5035], ["Cu", "4h", 0.2515, 0.2515, 0], ["Fe", "1a", 0, 0, 0], ["Fe", "1d", 0, 0, 0.5], ["Sn", "1c", 0.5, 0.5, 0.5], ["S", "4j", 0.2427, 0, 0.251], ["S", "4k", 0.2358, 0.5, 0.242]], "relaxed_in": "r²SCAN", "starting_structure": "a measured one from the Crystallography Open Database"}, "values": {"sites": {"Cu1": {"Vzz_1e21_V_per_m2": -4.51, "asymmetry": 0.32, "Vzz_axis": "at right angles to c", "isotope": "63Cu", "quadrupole_coupling_size_MHz": 24.0, "highest_NQR_line_MHz": 12.2}, "Cu2": {"Vzz_1e21_V_per_m2": 5.58, "asymmetry": 0.71, "Vzz_axis": "at 83° to its shortest bond (to S)", "isotope": "63Cu", "quadrupole_coupling_size_MHz": 29.7, "highest_NQR_line_MHz": 16.0}, "Fe1": {"Vzz_1e21_V_per_m2": 0.31, "asymmetry": 0.0}, "Fe2": {"Vzz_1e21_V_per_m2": -0.98, "asymmetry": 0.0}, "Sn": {"Vzz_1e21_V_per_m2": -0.071, "asymmetry": 0.0}, "S1": {"Vzz_1e21_V_per_m2": 2.91, "asymmetry": 0.66, "isotope": "33S", "quadrupole_coupling_size_MHz": 4.88, "highest_NQR_line_MHz": 2.61}, "S2": {"Vzz_1e21_V_per_m2": 10.4, "asymmetry": 0.1, "isotope": "33S", "quadrupole_coupling_size_MHz": 17.4, "highest_NQR_line_MHz": 8.71}}}, "ground_state": {"method": "r²SCAN", "program": "dft", "energy_above_hull_meV_per_atom": 9, "magnetic_order": "ferrimagnetic"}, "notes_on_the_results": {"notes": ["By Löwdin's projections, Cu1's d orbitals hold 9.75 electrons, and dxy + dx²−y² − (dxz + dyz)/2 − dz² is −0.02, with z along the axis of Vzz; Cu2's d orbitals hold 9.75 electrons, and dxy + dx²−y² − (dxz + dyz)/2 − dz² is +0.07, with z along the axis of Vzz. These counts move charge from anions to cations, so they compare only between sites with like neighbours, and to about 0.03 electron. A positive imbalance makes Vzz more positive, but uneven p orbitals, which aren't counted, often outweigh it.", "The remaining notes are on the crystal's structure and ground state.", "Calculated moments can open a gap as narrow as this crystal's in one that is really a metal, as r²SCAN's do in TaSe₂, though a real gap may also be wider."]}, "run_times": {"this_property": ["r²SCAN single point with electric field gradients (17 atoms, 128 k-points, spin-polarised): 75 s on 4 vCPUs (AMD EPYC).", "r²SCAN single point (17 atoms, 128 k-points, spin-polarised): 1.7 min on 4 vCPUs (AMD EPYC).", "Together these used 12 vCPU-minutes."]}}